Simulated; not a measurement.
{"formula": "Zn3Co3(AsO4)4", "space_group": "P2_1/c", "property": "magnetic ground state among collinear orders", "method": {"name": "r²SCAN+U (U = 2.3 eV on Co)", "program": "dft", "known_error": "On oxides and halides with a U in our tests, it told rightly whether a magnet has a net moment or is an antiferromagnet in 158 of 184, missed measured ordered moments by 0.3 μB on average, and gave an order to 10 of 11 that really have none. Its competing phases and elements may have used any of our builds. Put on one zero, their energies agreed within 0.13 meV per atom in nine of ten, but about one magnetic run in fifty ended in another state."}, "notes": ["The moments are spins alone, and a site's is that within a sphere whose radius is about 0.4 of its atom's shortest bond.", "A label such as Co1 counts that element's sites, in the structure's order.", "In our tests on oxides, the gap in r²SCAN with a U missed measured ones by 0.5 eV on average, and was about as often too wide as too narrow."], "caution": "Some of these results are doubtful; see the notes after them.", "structure": {"cell": {"a": 8.401, "b": 5.209, "c": 15.549, "beta": 109.73}, "sites": [["Zn", "2a", 0, 0, 0], ["Zn", "4e", 0.2755, 0.0784, 0.2741], ["Co", "2d", 0.5, 0, 0.5], ["Co", "4e", 0.2246, 0.534, 0.3795], ["As", "4e", 0.0376, -0.0058, 0.6454], ["As", "4e", 0.4189, 0.53, 0.6062], ["O", "4e", 0.0066, 0.6737, 0.6256], ["O", "4e", 0.0934, 0.1712, 0.5715], ["O", "4e", 0.1487, 0.598, 0.8436], ["O", "4e", 0.1895, 0.0632, 0.7483], ["O", "4e", 0.2503, 0.5932, 0.5124], ["O", "4e", 0.3887, 0.5855, 0.704], ["O", "4e", 0.426, 0.2498, 0.8967], ["O", "4e", 0.4755, 0.7599, 0.9024]], "relaxed_in": "r²SCAN+U (U = 2.3 eV on Co)", "starting_structure": "a calculated one from the Materials Project"}, "values": {"magnetic_order": "antiferromagnetic", "kind_of_order_is_decided_in_this_method": true, "net_moment_μB_per_formula_unit": 0.0, "site_moments_μB": {"Co1": [2.55, -2.55], "Co2": [2.59, -2.59], "O3": [0.03, -0.03], "O8": [0.06, -0.06]}, "list_of_orders": [{"order": "the ground state's order (spins opposed in none of the Co1–Co2 pairs at 3.44 Å, all at 3.70 Å, 3/4 of the Co2–Co2 pairs at 5.20 Å and all at 6.16 Å)", "energy_meV_per_magnetic_atom": -6.8}, {"order": "spins opposed in none of the Co1–Co2 pairs at 3.44 Å, all at 3.70 Å, 3/4 of the Co2–Co2 pairs at 5.20 Å and none at 6.16 Å", "energy_meV_per_magnetic_atom": -6.8}, {"order": "spins opposed in all of the Co1–Co2 pairs at 3.44 Å, all at 3.70 Å, half of the Co2–Co2 pairs at 5.20 Å and all at 6.16 Å", "energy_meV_per_magnetic_atom": -4.9}, {"order": "parallel spins", "energy_meV_per_magnetic_atom": 0}]}, "ground_state": {"method": "r²SCAN+U", "program": "dft", "energy_above_hull_meV_per_atom": 37}, "notes_on_the_results": {"notes": ["By their coarse meshes of k-points, the list's energies can be several meV off.", "Spins are parallel out to 3.44 Å, and opposed in all of the Co1–Co2 pairs at 3.70 Å and in all of the Co2–Co2 pairs at 4.89 Å.", "This is the lowest state found from 22 collinear starts. The list's distances and energies, per Co, are from rougher runs with fewer k-points, on the structure relaxed from parallel spins. With the full k-points, and relaxed only where that promised a gain, this state lies 6.8 meV per Co below parallel spins. Relaxing this order promised next to no gain, so its structure is the one to which the parallel start relaxed. The list leaves out further states, from −4.9 up.", "The electrons with a U may settle in several states, and this is the lowest that a search found in this cell."]}}